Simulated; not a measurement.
{"formula": "Ba2Zn2GeSi", "space_group": "P4mm", "property": "relaxed structure and formation energy", "method": {"name": "r²SCAN", "program": "dft", "known_error": "On alloys and other crystals with few anions or none in our tests, it missed measured formation enthalpies by 0.05 eV per atom and volumes by 1.5% on average. Its competing phases and elements may have used any of our builds. Put on one zero, their energies agreed within 0.13 meV per atom in nine of ten, but about one magnetic run in fifty ended in another state."}, "notes": ["A learned potential took the relaxation's first steps, and DFT finished it. No distortion of lower symmetry was looked for, except any that an order of spins or orbitals brings, so the crystal may be unstable against one.", "The hull is built from a list of measured and predicted phases of these elements, in the same method. Most of those were relaxed by a learned potential and then loosely by DFT, which in a few left the potential's cell as it was.", "The states at the Fermi level are averaged over about 0.1 eV.", "A label such as Ba1 counts that element's sites, in the structure's order."], "structure": {"cell": {"a": 4.509, "c": 7.698}, "sites": [["Ba", "1a", 0, 0, 0], ["Ba", "1b", 0.5, 0.5, 0.3683], ["Zn", "2c", 0.5, 0, 0.6863], ["Ge", "1a", 0, 0, 0.4947], ["Si", "1b", 0.5, 0.5, 0.8653]], "relaxed_in": "r²SCAN", "before_relaxation": {"source": "a calculated one from the Open Quantum Materials Database", "space_group": "P4mm", "cell": {"a": 4.549, "c": 7.709}, "sites": [["Ba", "1a", 0, 0, 0], ["Ba", "1b", 0.5, 0.5, 0.3682], ["Zn", "2c", 0.5, 0, 0.6863], ["Ge", "1a", 0, 0, 0.4921], ["Si", "1b", 0.5, 0.5, 0.8679]]}}, "values": {"formation_energy_eV_per_atom": -0.477, "energy_above_hull_meV_per_atom": 55, "cohesive_energy_eV_per_atom": 3.07, "band_gap_eV": 0.0, "states_at_fermi_level_per_eV_per_atom": 0.11, "unenhanced_sommerfeld_coefficient_mJ_per_K2_per_mol_of_atoms": 0.26, "density_g_per_cm3": 5.37, "volume_Å3_per_atom": 26.08, "magnetic_order": "none", "dimensions_of_bonding": 3, "is_polar": true, "nearest_neighbours_Å": {"Zn–Si": 2.64, "Zn–Ge": 2.69, "Ba–Zn": 3.3}, "neighbours": {"Ba1": "4 Zn at 3.30 Å, 4 Si at 3.35 Å, 2 Ge at 3.81 and 3.89 Å and 4 Ba at 4.27 Å", "Ba2": "4 Zn at 3.33 Å, 4 Ge at 3.33 Å, 2 Si at 3.83 and 3.87 Å and 4 Ba at 4.27 Å", "Zn": "2 Si at 2.64 Å, 2 Ge at 2.69 Å, 4 Zn at 3.19 Å and 4 Ba (2 at 3.30 and 2 at 3.33 Å)", "Ge": "4 Zn at 2.69 Å and 6 Ba (4 at 3.33, 1 at 3.81 and 1 at 3.89 Å)", "Si": "4 Zn at 2.64 Å and 6 Ba (4 at 3.35, 1 at 3.83 and 1 at 3.87 Å)"}, "lowest_mixture_of_other_formulas": [{"formula": "BaZnGe", "space_group": "P6_3/mmc", "share_of_atoms": 0.5, "formation_energy_eV_per_atom": -0.596, "structure_is_from": "the Materials Project"}, {"formula": "BaZnSi", "space_group": "P6_3/mmc", "share_of_atoms": 0.5, "formation_energy_eV_per_atom": -0.468, "structure_is_from": "the Materials Project"}], "energy_above_that_mixture_meV_per_atom": 55}, "notes_on_the_results": {"notes": ["The formation energy is relative to bcc Ba, hcp Zn, diamond Ge and diamond Si.", "Another structure of this formula, one from OQMD in space group P-6m2, lies 54 meV per atom below the crystal. That structure has a formation energy of −0.531 eV per atom and 27.2 Å³ per atom, and is listed with 6 atoms in its primitive cell. On its own mesh of k-points, that structure's gap is zero in r²SCAN.", "No lower state came from starting with parallel spins.", "Its electrons could fill whole bands, but these overlap the next by at least 0.75 eV."]}, "run_times": {"relaxation_and_ground_state": ["The learned potential PET-MAD, first guess at the structure, which DFT may not use (6 atoms): 12 s on 4 vCPUs (AMD EPYC).", "r²SCAN single point, 5 runs (6 atoms): from 9 s (75 k-points, spin-polarised) to 17 s (576 k-points) on 4 vCPUs (AMD EPYC), summing to 63 s.", "r²SCAN relaxation (6 atoms, 256 k-points, 4 steps): 18 s on 4 vCPUs (AMD EPYC).", "r²SCAN single point with band energies, 3 runs (6 atoms, 294 k-points): from 12 s (bands at 14 k-points) to 22 s (bands at 160 k-points) on 4 vCPUs (AMD EPYC), summing to 47 s.", "r²SCAN single point with band energies (6 atoms, 294 k-points, bands at 419 k-points): 12 s on 16 vCPUs (AMD EPYC).", "Together these used 13 vCPU-minutes."]}}